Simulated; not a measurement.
{"formula": "YZrNbN3", "space_group": "P2_1/m", "property": "relaxed structure and formation energy", "method": {"name": "r²SCAN", "program": "dft", "known_error": "On compounds other than oxides and halides in our tests, it missed measured formation enthalpies by 0.06 eV per atom and volumes by 1.6% on average. Its competing phases and elements may have used any of our builds. Put on one zero, their energies agreed within 0.13 meV per atom in nine of ten, but about one magnetic run in fifty ended in another state."}, "notes": ["A learned potential took the relaxation's first steps, and DFT finished it. No distortion of lower symmetry was looked for, except any that an order of spins or orbitals brings, so the crystal may be unstable against one.", "The hull is built from a list of measured and predicted phases of these elements, in the same method. Most of those were relaxed by a learned potential and then loosely by DFT, which in a few left the potential's cell as it was.", "In our tests the cohesive energies of 22 transition metals missed by 0.4 eV per atom on average, and a compound carries its elements' errors in proportion.", "The states at the Fermi level are averaged over about 0.1 eV.", "A label such as N1 counts that element's sites, in the structure's order.", "The formation energy is relative to hcp Y (ferromagnetic in r²SCAN, unlike the real metal; the moments lower that metal by about 40 meV per Y atom), ω-Zr (lower in r²SCAN than its usual form), bcc Nb and N₂ molecules.", "Our list of phases has no other structure of this formula, so none was compared."], "values": {"formation_energy_eV_per_atom": -1.72, "energy_above_hull_meV_per_atom": 42, "cohesive_energy_eV_per_atom": 6.82, "band_gap_eV": 0.0, "states_at_fermi_level_per_eV_per_atom": 0.29, "unenhanced_sommerfeld_coefficient_mJ_per_K2_per_mol_of_atoms": 0.69, "density_g_per_cm3": 7.02, "volume_Å3_per_atom": 12.42, "magnetic_order": "none", "dimensions_of_bonding": 3, "is_polar": false, "nearest_neighbours_Å": {"Nb–N": 2.17, "Zr–N": 2.23, "Y–N": 2.36}, "neighbours": {"Y": "7 N at 2.36 to 2.52 Å, 5 Nb (1 at 3.24, 2 at 3.26 and 2 at 3.31 Å), 4 Y (2 at 3.24 and 2 at 3.61 Å) and 4 Zr (2 at 3.37, 1 at 3.51 and 1 at 3.54 Å)", "Zr": "6 N at 2.23 to 2.32 Å, 2 Nb at 3.06 Å, 6 Zr (2 at 3.24, 2 at 3.34 and 2 at 3.36 Å) and 4 Y (2 at 3.37, 1 at 3.51 and 1 at 3.54 Å) [ZrN₆ trigonal prism]", "Nb": "5 N at 2.17 to 2.21 Å, 4 Nb (2 at 2.84 and 2 at 3.24 Å), 2 Zr at 3.06 Å and 5 Y (1 at 3.24, 2 at 3.26 and 2 at 3.31 Å)", "N1": "1 Nb at 2.20 Å, 3 Zr (1 at 2.25 and 2 at 2.32 Å) and 2 Y at 2.49 Å", "N2": "1 Nb at 2.19 Å, 3 Zr (1 at 2.23 and 2 at 2.27 Å) and 2 Y at 2.52 Å", "N3": "3 Nb (2 at 2.17 and 1 at 2.21 Å) and 3 Y (1 at 2.36 and 2 at 2.44 Å)"}, "lowest_mixture_of_other_formulas": [{"formula": "YZrN2", "space_group": "R-3m", "share_of_atoms": 0.667, "formation_energy_eV_per_atom": -1.974, "structure_is_from": "Alexandria"}, {"formula": "NbN", "space_group": "P-62m", "share_of_atoms": 0.333, "formation_energy_eV_per_atom": -1.338, "structure_is_by_analogy": true}], "energy_above_that_mixture_meV_per_atom": 42}, "structure": {"cell": {"a": 5.629, "b": 3.243, "c": 8.382, "beta": 103.01}, "sites": [["Y", "2e", 0.1473, 0.25, 0.1891], ["Zr", "2e", 0.7318, 0.25, 0.4491], ["Nb", "2e", 0.3772, 0.25, 0.8683], ["N", "2e", 0.0573, 0.25, 0.6612], ["N", "2e", 0.5412, 0.25, 0.6555], ["N", "2e", 0.7601, 0.25, 0.0066]], "relaxed_in": "r²SCAN", "before_relaxation": {"source": "a calculated one from the Alexandria database", "space_group": "P2_1/m", "cell": {"a": 5.654, "b": 3.269, "c": 8.44, "beta": 102.68}, "sites": [["Y", "2e", 0.1474, 0.25, 0.1901], ["Zr", "2e", 0.7329, 0.25, 0.4508], ["Nb", "2e", 0.3751, 0.25, 0.868], ["N", "2e", 0.0573, 0.25, 0.6618], ["N", "2e", 0.5419, 0.25, 0.6573], ["N", "2e", 0.7588, 0.25, 0.0075]]}}, "notes_on_the_results": {"notes": ["Through its 7 N, Y shares faces with 2 Y, edges with 2 Y, 4 Zr and 5 Nb, and corners with 4 Zr and 3 Nb. Through its 6 N, Zr shares edges with 4 Y, 6 Zr and 2 Nb, and corners with 4 Y and 2 Nb. Through its 5 N, Nb shares edges with 5 Y, 2 Zr and 2 Nb, and corners with 3 Y, 2 Zr and 2 Nb (Nb–N–Nb 97°).", "No lower state came from starting with parallel or opposed spins.", "Its electrons could fill whole bands, but these overlap the next by at least 1.10 eV."]}, "run_times": {"relaxation_and_ground_state": ["The learned potential PET-MAD, first guess at the structure, which DFT may not use (12 atoms): 10 s on 4 vCPUs (AMD EPYC).", "r²SCAN single point, 4 runs (12 atoms): from 9 s (256 k-points, light settings) to 15 s (240 k-points, light settings) on 4 vCPUs, summing to 50 s.", "r²SCAN single point, 9 runs: from 8 s (12 atoms, 594 k-points) to 19 s (24 atoms, 120 k-points, spin-polarised, light settings) on 16 vCPUs (AMD EPYC), summing to 2.0 min.", "r²SCAN relaxation (12 atoms, 280 k-points, 6 steps): 13 s on 16 vCPUs (AMD EPYC).", "r²SCAN single point with band energies (12 atoms, 288 k-points, bands at 415 k-points): 22 s on 16 vCPUs (AMD EPYC).", "Together these used 45 vCPU-minutes."]}}